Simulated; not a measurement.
{"formula": "RhPd3Sn4", "space_group": "Pm", "property": "electric field gradients and quadrupole couplings", "method": {"name": "r²SCAN", "program": "our DFT code", "known_error": "In our tests on 74 crystals, 83 quadrupole couplings of various elements lay typically 10% from the measured ones, and within 25% four times in five, though small ones can be far off."}, "notes": ["The gradients are for atoms at rest. Vzz is the tensor's principal value of largest size. A coupling is the size of eQVzz/h, for the isotope's tabulated quadrupole moment Q (Stone, IAEA, INDC(NDS)-0833, 2021). A site's number counts its element's sites in the structure's order.", "Spin–orbit coupling is left out, which can move the gradients at and beside Sn. In our tests it moved some heavy elements' by next to nothing, and Bi's in Bi₂Se₃ by over half."], "caution": "Some of these results are doubtful; see the notes after them.", "values": {"sites": {"Rh": {"Vzz_1e21_V_per_m2": -2.55, "asymmetry": 0.71}, "Pd1": {"Vzz_1e21_V_per_m2": 3.37, "asymmetry": 0.67, "Vzz_axis": "along b", "isotope": "105Pd", "quadrupole_coupling_size_MHz": 53.7, "highest_NQR_line_MHz": 15.0}, "Pd2": {"Vzz_1e21_V_per_m2": 3.13, "asymmetry": 0.61, "Vzz_axis": "along b", "isotope": "105Pd", "quadrupole_coupling_size_MHz": 50.0, "highest_NQR_line_MHz": 14.1}, "Pd3": {"Vzz_1e21_V_per_m2": 3.39, "asymmetry": 0.13, "Vzz_axis": "along b", "isotope": "105Pd", "quadrupole_coupling_size_MHz": 54.1, "highest_NQR_line_MHz": 16.2}, "Sn1": {"Vzz_1e21_V_per_m2": -11.9, "asymmetry": 0.27}, "Sn2": {"Vzz_1e21_V_per_m2": -6.53, "asymmetry": 0.31}, "Sn3": {"Vzz_1e21_V_per_m2": 10.7, "asymmetry": 0.65}, "Sn4": {"Vzz_1e21_V_per_m2": 7.28, "asymmetry": 0.69}}}, "structure": {"cell": {"a": 6.115, "b": 3.832, "c": 6.537, "beta": 90.09}, "sites": [["Rh", "1a", 0, 0, 0], ["Pd", "1a", 0.4963, 0, 0.1167], ["Pd", "1b", 0.0137, 0.5, 0.6149], ["Pd", "1b", 0.5125, 0.5, 0.5003], ["Sn", "1a", 0.3115, 0, 0.7253], ["Sn", "1a", 0.8169, 0, 0.3884], ["Sn", "1b", 0.1936, 0.5, 0.2172], ["Sn", "1b", 0.7081, 0.5, 0.8991]], "relaxed_in": "r²SCAN", "starting_structure": "a guess, made by putting other elements into another crystal's structure, and relaxing or resizing it with learned potentials"}, "ground_state": {"method": "r²SCAN", "program": "our DFT code", "energy_above_hull_meV_per_atom": 0, "magnetic_order": "none"}, "notes_on_the_results": {"notes": ["By Löwdin's projections, Pd1's d orbitals hold 9.33 electrons, and dxy + dx²−y² − (dxz + dyz)/2 − dz² is −0.02, with z along the axis of Vzz; Pd2's d orbitals hold 9.33 electrons, and dxy + dx²−y² − (dxz + dyz)/2 − dz² is −0.01, with z along the axis of Vzz; Pd3's d orbitals hold 9.34 electrons, and dxy + dx²−y² − (dxz + dyz)/2 − dz² is −0.01, with z along the axis of Vzz. These counts move charge from anions to cations, so they compare only between sites with like neighbours, and to about 0.03 electron. A positive imbalance makes Vzz more positive, but uneven p orbitals, which aren't counted, often outweigh it.", "The gradient at Pd1, Pd2 and Pd3 is what is left of large parts that cancel. In our repeats of gradients over 0.3 × 10²¹ V/m² that passed our other checks, our DFT code's and VASP's sizes differed by over a quarter at 3 of 36 sites of Pd and 12 of 55 of Pt.", "At Rh, Sn1, Sn2, Sn3 and Sn4, a coarser mesh of k-points may change the gradient by up to a quarter, or by 0.04 × 10²¹ V/m² where it is small."]}, "run_times": {"this_property": ["Our DFT code, r²SCAN single point with electric field gradients, 2 runs (8 atoms): 31 s (1,176 k-points) and 65 s (2,592 k-points) on 16 vCPUs (AMD EPYC).", "Our DFT code, r²SCAN single point (8 atoms, 560 k-points): 26 s on 16 vCPUs (AMD EPYC).", "Together these used 33 vCPU-minutes."]}}